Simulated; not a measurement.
{"formula": "ZrRuI6", "space_group": "P31m", "property": "refractive index and optical absorption", "method": {"name": "r²SCAN+rVV10 by independent particles, moved to HSE06's gap, without excitons, local fields, phonons or spin–orbit coupling", "program": "dft", "known_error": "In our tests on 54 crystals with direct gaps over 1.2 eV, it missed the refractive index measured below the gap by 3% on average, while Abbe numbers were about a quarter too high, and absorption near the edge was often only half the measured."}, "notes": ["Local fields would lower the index and the absorption most for light polarised perpendicular to its chains. If p, d or f levels of I form a band edge, spin–orbit coupling mixes them, which can brighten a weak or forbidden transition, though not one that parity forbids.", "The onsets share the error of HSE06's gap. In our tests on 13 compounds of Ru, Rh or Os without moments, to which it gave under 2.3 eV, HSE06's gap was always wider than the measured one, by 0.35 eV on average.", "The remaining notes are on the crystal's structure and ground state.", "The gap of a halide in r²SCAN+rVV10 is typically 25 to 35% too narrow, by our tests."], "caution": "Some of these results are doubtful; see the notes after them.", "structure": {"cell": {"a": 7.156, "c": 6.488}, "sites": [["Zr", "1a", 0, 0, 0], ["Ru", "1a", 0, 0, 0.4599], ["I", "3c", 0.3083, 0, 0.7101], ["I", "3c", 0.6742, 0, 0.2412]], "relaxed_in": "r²SCAN+rVV10", "starting_structure": "a guess, made by putting other elements into another crystal's structure, and relaxing or resizing it with learned potentials"}, "values": {"refractive_index_at_long_wavelengths": 2.43, "electronic_permittivity": 5.92, "refractive_index_at_589_nm": 2.67, "refractive_index_at_589_nm_by_polarisation": {"across c": 2.54, "along c": 2.91}, "birefringence_at_long_wavelengths": 0.262, "birefringence_at_589_nm": 0.377, "abbe_number": null, "onset_of_direct_absorption_at_1_per_μm_eV": 2.62, "onset_above_band_gap_eV": 0.3, "onset_of_direct_absorption_at_10_per_μm_eV": 2.7, "direct_absorption_at_589_nm_per_μm": 0, "efficiency_of_an_ideal_solar_cell_0.5_μm_thick_by_direct_absorption_percent": 9.5}, "ground_state": {"method": "r²SCAN+rVV10", "program": "dft", "energy_above_hull_meV_per_atom": 0, "magnetic_order": "none"}, "notes_on_the_results": {"notes": ["Every transition is moved up by 1.04 eV, which makes the least direct gap 2.42 eV, as in HSE06. The band gap in HSE06 is 2.32 eV, and without phonons nothing is absorbed between the two.", "The transition across r²SCAN+rVV10's least direct gap, at M, is forbidden or nearly so: its Kane energy 2|p|²/m is under 0.01 eV. The first transition at that point whose mean Kane energy is 1 eV or more lies 1.78 eV higher.", "Up to 9 eV, the mean ε₂, smoothed by 0.1 eV, has peaks of 2.5 at 2.8 eV, 5.4 at 3.5 eV, 8.1 at 4.3 eV and 6.3 at 5.7 eV.", "The mean index rises by 0.3512 from 656 to 486 nm, for an Abbe number of 4.8, which doesn't count, since the crystal absorbs at or near those wavelengths.", "Sunlight (AM1.5G) offers 8.7 mA/cm² above the band gap of 2.32 eV, of which a film 500 nm thick on a mirror, with no reflection at its front, absorbs 5.1 by direct transitions. With only the radiative loss of a perfect absorber with that gap, a film's efficiency would be 9.5%.", "Spin–orbit coupling, which is left out, narrows the least direct gap by 0.06 eV, and may move the onsets by as much."]}, "run_times": {"this_property": ["HSE06 single point with band energies (8 atoms, 80 k-points, bands at 2 k-points): 99 s on 16 vCPUs (Intel Xeon).", "r²SCAN+rVV10 single point with independent-particle optics (8 atoms, 80 k-points, 125 bands, k·p interpolation between the k-points): 79 s on 4 vCPUs (Intel Xeon).", "r²SCAN+rVV10 single point with independent-particle optics (8 atoms, 80 k-points, 1 k-point for the optics, 25 empty bands): 57 s on 4 vCPUs (Intel Xeon).", "Together these used 35 vCPU-minutes."]}}